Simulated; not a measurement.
{"material": "amorphous SiO₂/largely crystalline HfO₂ with an oxide layer of 50% B and 50% Y", "family": "dipole layers between amorphous silica and largely crystalline hafnia", "design": {"dopant": "B", "codopant": "Y", "share": 50}, "added_cations_1e14_per_cm2": {"B": 3.63, "Y": 3.63}, "method": "Learned potentials made this structure. NEP89 quenched the two films, and PET-MAD relaxed them, and then, with every mass set to 25 u, melted the middle of the stack at 5000 K, held it at 3200 K for 4.5 ps, cooled it to 1400 K in 9 ps and then to 100 K, and relaxed it. r²SCAN at 500 eV (PAW, Γ point, dipole correction) then relaxed it for up to 12 steps, towards 0.12 eV/Å. Atoms tagged 0 stayed where the potentials put them, and those tagged 2 moved as one body. The undoped stacks' and crystalline oxides' values were calculated beforehand in the DFT code, with the same PAW files. A threshold shift is the vacuum step of a blank, which is the same stack with a layer of HfO₂, less this stack's.", "check_against_measurements": "This method missed its check: for six elements, differences between mean shifts were 0.32 V off, where 0.25 was allowed and predicting no change gives 0.44. That supports a large change's direction, and not its size. The other quantities are unchecked. No measured shift was compared for B. Measured with Y alone, in other stacks: −0.14 V for 0.1 nm of its oxide, and −0.22 V for 0.7 nm (Zheng et al., IEEE Transactions on Electron Devices, 2022).", "limits": "There is no silicon channel, gate metal or fixed charge, and the layer was put at the interface by hand. The potentials have no explicit long-range electrostatics. PET-MAD's energies favour large dipoles more than r²SCAN's do, so it probably exaggerates differences between layers. The slab's free faces can set its gap. The melt's height is fixed by an assumed volume for each oxide, which the added thickness mostly repeats.", "note": "This is one small glass. Its step scatters from glass to glass by 0.6 to 1.2 V, depending on the layer, so only the mean of many is a prediction. A state's shares are as the DFT code divides it among the atoms, and another division would give other shares.", "zero_of_the_shifts": "The blank only adds HfO₂ to HfO₂, which should shift nothing, yet its vacuum step lies 0.26 ± 0.05 V from that of the stack with no layer, for an unknown cause. So the zero of these shifts is unsure by about that much, and those from the blank were mostly more negative than the measured ones. This layer's mean shift is negative from the blank and positive from the stack with no layer, so the calculation doesn't show which way it moves a threshold.", "threshold_shift_of_all_cells_V": {"mean": -0.194, "standard_error": 0.08, "cells": 128, "mean_from_the_stack_with_no_layer": 0.071}, "r2SCAN": {"vacuum_step_hafnia_less_silica_eV": -0.749, "slab_gap_eV": 4.299, "highest_filled_state_shares": {"O": 0.96, "Si": 0.0, "Hf": 0.04, "Y": 0.0, "B": 0.0}, "lowest_empty_state_shares": {"O": 0.45, "Si": 0.0, "Hf": 0.49, "Y": 0.05, "B": 0.01}, "threshold_shift_V": -0.744, "largest_force_left_eV_per_angstrom": 0.337, "dopants": {"B": {"effective_coordination_number": 2.97, "oxygen_bond_angstrom": 1.375, "share_of_its_oxygens_on_Si": 0.0, "share_of_its_oxygens_on_Hf": 0.73}, "Y": {"effective_coordination_number": 5.46, "oxygen_bond_angstrom": 2.302, "share_of_its_oxygens_on_Si": 0.11, "share_of_its_oxygens_on_Hf": 0.84}}, "Si_O_Si_bridges": 47, "oxygens_on_one_Si": 2, "O_O_bonds": 0}, "HSE06_on_that_structure": {"vacuum_step_hafnia_less_silica_eV": -0.862, "slab_gap_eV": 5.401}, "structure_from_the_learned_potentials": {"cell_angstrom": [10.5, 10.5, 29.0], "elements": "O Si Si O O Si Si O O Si O O Si O O O O O Si O O O O O O O O O Si O O Si O O O Si Si O O O Si O O O Si O O Si O O Si Si Si O Si O O O O Si O O Si Si Si O Si Si O O O O Hf Hf O Hf Hf O O O Hf Hf O O O O O O O O O O Hf O O O Hf Hf Hf O O O O O O Hf O Hf O O O O O O O O O Hf Hf Hf O O O Hf O O O Hf O O Hf Hf Hf O O Hf O O Hf O O Hf O Hf O O O O Y O O Y B Y Y O B B O B O O O O", "tags": "10001011111010010011000010101010111011110000100001011100011010100010011012111211221212221212222112122111222112121122222121111112121121222211112211111111111111111111", "positions_angstrom": [[10.214, 0.048, 10.023], [2.773, 7.508, 6.128], [5.548, 6.995, 6.933], [3.584, 1.217, 7.874], [2.579, 1.882, 10.145], [3.217, 6.475, 8.639], [10.365, 4.933, 10.622], [1.79, 0.971, 14.512], [4.097, 10.176, 10.062], [4.411, 9.8, 11.639], [8.239, 2.531, 9.256], [2.497, 7.604, 7.728], [2.118, 1.147, 12.94], [8.548, 8.969, 5.971], [0.393, 4.509, 6.707], [10.324, 8.901, 12.147], [6.854, 7.806, 7.445], [10.115, 5.268, 9.07], [3.861, 1.148, 9.439], [4.437, 8.203, 11.89], [9.142, 8.653, 8.541], [6.147, 5.694, 6.171], [2.276, 0.732, 5.741], [8.913, 0.657, 7.508], [1.263, 4.134, 10.83], [10.33, 0.14, 5.363], [0.664, 0.965, 12.24], [8.212, 4.478, 7.414], [10.082, 10.414, 11.649], [4.796, 1.503, 5.591], [9.132, 4.051, 11.204], [2.027, 4.667, 6.661], [3.122, 6.629, 10.232], [8.579, 0.164, 12.173], [5.183, 2.041, 9.783], [0.05, 9.358, 8.961], [5.292, 3.661, 9.602], [3.24, 0.086, 12.459], [5.882, 10.401, 12.022], [1.982, 7.595, 12.277], [6.69, 4.342, 6.872], [7.545, 0.778, 5.247], [4.416, 7.71, 5.976], [2.776, 3.269, 6.251], [7.214, 0.585, 11.418], [5.593, 3.934, 8.014], [2.401, 5.958, 5.693], [9.656, 5.201, 7.523], [9.346, 6.672, 6.912], [7.235, 2.195, 11.669], [8.824, 0.057, 5.976], [2.613, 3.283, 10.969], [0.653, 7.744, 11.398], [0.867, 8.261, 9.859], [1.202, 10.078, 6.068], [2.55, 5.073, 8.149], [4.798, 6.534, 8.293], [10.374, 6.328, 11.415], [3.919, 4.094, 10.388], [6.364, 1.635, 6.004], [6.58, 4.291, 10.364], [6.475, 1.238, 7.586], [7.833, 3.29, 10.645], [3.366, 1.736, 6.358], [7.773, 1.135, 8.57], [0.888, 9.844, 7.659], [3.391, 6.917, 11.833], [8.456, 7.984, 7.236], [6.737, 3.186, 5.759], [2.686, 2.718, 12.566], [7.36, 0.194, 9.832], [1.851, 8.677, 5.475], [4.672, 1.268, 19.478], [4.663, 2.337, 23.327], [1.249, 2.605, 19.012], [7.987, 1.189, 19.582], [1.432, 7.107, 19.897], [2.912, 1.188, 23.751], [6.176, 3.083, 16.922], [4.304, 9.701, 15.053], [2.91, 10.254, 22.224], [6.415, 10.253, 22.222], [3.685, 5.661, 12.782], [4.663, 3.59, 21.745], [7.526, 6.07, 15.736], [6.415, 8.88, 23.692], [9.913, 8.879, 23.703], [8.174, 8.842, 21.74], [2.94, 4.637, 16.336], [2.91, 6.441, 23.752], [2.937, 0.338, 20.037], [4.663, 0.865, 21.936], [9.91, 4.999, 22.228], [8.162, 6.118, 21.932], [6.414, 1.188, 23.75], [3.239, 7.956, 19.739], [8.178, 6.36, 19.602], [4.662, 7.587, 23.324], [5.893, 4.14, 18.522], [1.154, 8.841, 21.74], [8.165, 3.592, 21.743], [7.715, 0.45, 17.752], [6.346, 5.4, 20.2], [7.888, 4.897, 18.276], [1.162, 0.868, 21.935], [2.909, 5.0, 22.23], [4.661, 6.115, 21.937], [1.092, 0.371, 19.223], [6.323, 0.076, 20.078], [6.414, 3.629, 23.698], [10.051, 6.0, 20.17], [8.165, 0.868, 21.932], [0.767, 8.836, 18.894], [9.47, 2.249, 18.32], [1.161, 3.59, 21.748], [2.908, 8.88, 23.692], [6.412, 6.44, 23.751], [8.165, 2.335, 23.326], [6.412, 5.001, 22.227], [5.811, 1.369, 16.052], [4.664, 8.84, 21.74], [2.666, 5.333, 20.107], [4.617, 5.845, 18.27], [9.217, 5.367, 16.649], [5.202, 5.692, 15.224], [1.175, 0.601, 17.238], [6.452, 2.528, 19.614], [8.164, 7.587, 23.323], [1.722, 6.473, 17.987], [9.908, 3.627, 23.702], [2.395, 4.39, 18.304], [2.831, 0.184, 16.01], [1.159, 7.588, 23.325], [4.022, 3.135, 18.82], [9.909, 6.436, 23.752], [9.913, 10.249, 22.226], [9.912, 1.184, 23.753], [1.16, 6.116, 21.936], [4.925, 7.045, 19.902], [6.681, 7.803, 19.238], [2.208, 8.73, 16.268], [0.392, 8.122, 16.943], [2.912, 3.63, 23.703], [1.162, 2.334, 23.33], [7.578, 1.854, 14.989], [0.023, 6.538, 15.817], [6.785, 4.096, 14.548], [8.966, 3.617, 15.571], [3.601, 6.829, 16.511], [4.465, 0.62, 17.551], [9.506, 9.431, 16.339], [9.362, 1.081, 16.327], [0.092, 3.034, 18.404], [3.925, 4.083, 14.408], [7.492, 8.708, 17.266], [6.563, 9.922, 15.597], [6.518, 5.358, 15.183], [7.778, 3.223, 15.014], [4.209, 1.961, 15.136], [5.387, 9.204, 15.683], [5.372, 8.174, 16.581], [9.787, 0.267, 20.111], [0.244, 4.226, 17.749], [9.057, 7.204, 17.914]]}, "structure_after_r2SCAN": {"cell_angstrom": [10.5, 10.5, 29.0], "elements": "O Si Si O O Si Si O O Si O O Si O O O O O Si O O O O O O O O O Si O O Si O O O Si Si O O O Si O O O Si O O Si O O Si Si Si O Si O O O O Si O O Si Si Si O Si Si O O O O Hf Hf O Hf Hf O O O Hf Hf O O O O O O O O O O Hf O O O Hf Hf Hf O O O O O O Hf O Hf O O O O O O O O O Hf Hf Hf O O O Hf O O O Hf O O Hf Hf Hf O O Hf O O Hf O O Hf O Hf O O O O Y O O Y B Y Y O B B O B O O O O", "tags": "10001011111010010011000010101010111011110000100001011100011010100010011012111211221212221212222112122111222112121122222121111112121121222211112211111111111111111111", "positions_angstrom": [[10.273, 0.07, 10.029], [2.773, 7.508, 6.128], [5.548, 6.995, 6.933], [3.584, 1.217, 7.874], [2.518, 2.071, 9.996], [3.217, 6.475, 8.639], [10.353, 5.02, 10.634], [2.053, 1.55, 14.462], [3.999, 10.301, 10.102], [4.403, 9.956, 11.655], [8.249, 2.533, 9.249], [2.497, 7.604, 7.728], [2.185, 1.408, 12.859], [8.548, 8.969, 5.971], [0.393, 4.509, 6.707], [10.459, 8.996, 12.197], [6.854, 7.806, 7.445], [10.115, 5.268, 9.07], [3.817, 1.255, 9.437], [4.402, 8.37, 11.882], [9.142, 8.653, 8.541], [6.147, 5.694, 6.171], [2.276, 0.732, 5.741], [8.913, 0.657, 7.508], [1.306, 4.343, 10.813], [10.33, 0.14, 5.363], [0.688, 1.07, 12.295], [8.212, 4.478, 7.414], [10.151, 10.478, 11.662], [4.796, 1.503, 5.591], [9.177, 4.056, 11.204], [2.027, 4.667, 6.661], [3.147, 6.722, 10.208], [8.629, 0.186, 12.143], [5.159, 2.103, 9.818], [0.05, 9.358, 8.961], [5.321, 3.713, 9.6], [3.263, 0.239, 12.532], [5.902, 10.486, 11.984], [1.996, 7.51, 12.277], [6.69, 4.342, 6.872], [7.545, 0.778, 5.247], [4.416, 7.71, 5.976], [2.776, 3.269, 6.251], [7.257, 0.618, 11.41], [5.593, 3.934, 8.014], [2.401, 5.958, 5.693], [9.656, 5.201, 7.523], [9.346, 6.672, 6.912], [7.273, 2.225, 11.662], [8.824, 0.057, 5.976], [2.63, 3.449, 10.855], [0.668, 7.774, 11.426], [0.86, 8.266, 9.872], [1.202, 10.078, 6.068], [2.55, 5.073, 8.149], [4.798, 6.534, 8.293], [10.274, 6.42, 11.421], [3.951, 4.237, 10.298], [6.364, 1.635, 6.004], [6.624, 4.318, 10.355], [6.475, 1.238, 7.586], [7.872, 3.312, 10.634], [3.366, 1.736, 6.358], [7.773, 1.135, 8.57], [0.888, 9.844, 7.659], [3.464, 7.031, 11.782], [8.456, 7.984, 7.236], [6.737, 3.186, 5.759], [2.759, 2.87, 12.377], [7.379, 0.202, 9.829], [1.851, 8.677, 5.475], [5.514, 2.27, 19.084], [5.517, 3.45, 22.871], [2.001, 3.588, 18.618], [8.818, 2.198, 19.057], [2.278, 8.127, 19.449], [3.766, 2.302, 23.295], [6.689, 4.104, 16.309], [4.964, 10.124, 14.697], [3.764, 11.368, 21.768], [7.269, 11.366, 21.766], [4.015, 5.842, 12.679], [5.516, 4.703, 21.289], [8.39, 6.939, 15.111], [7.269, 9.994, 23.236], [10.767, 9.992, 23.247], [9.028, 9.955, 21.285], [3.8, 5.527, 16.023], [3.764, 7.554, 23.296], [3.796, 1.332, 19.634], [5.517, 1.979, 21.48], [10.764, 6.113, 21.772], [9.016, 7.231, 21.476], [7.268, 2.301, 23.294], [4.08, 8.964, 19.27], [9.003, 7.258, 19.097], [5.516, 8.701, 22.868], [6.655, 5.14, 17.986], [2.008, 9.955, 21.285], [9.019, 4.705, 21.288], [8.424, 1.468, 17.214], [7.162, 6.371, 19.71], [8.656, 5.823, 17.718], [2.015, 1.982, 21.479], [3.763, 6.114, 21.774], [5.515, 7.228, 21.482], [1.951, 1.315, 18.868], [7.192, 1.11, 19.628], [7.268, 4.743, 23.242], [10.882, 6.947, 19.692], [9.018, 1.982, 21.476], [1.536, 9.799, 18.484], [10.297, 3.171, 17.735], [2.015, 4.704, 21.292], [3.762, 9.994, 23.236], [7.266, 7.553, 23.295], [9.018, 3.449, 22.87], [7.266, 6.115, 21.771], [6.731, 2.2, 15.773], [5.517, 9.953, 21.285], [3.56, 6.376, 19.676], [5.439, 6.843, 17.79], [10.022, 6.266, 16.093], [6.042, 6.582, 14.676], [2.189, 1.572, 16.945], [7.305, 3.542, 19.043], [9.018, 8.701, 22.867], [2.487, 7.409, 17.576], [10.762, 4.741, 23.246], [3.167, 5.357, 17.94], [3.673, 0.979, 15.659], [2.013, 8.702, 22.869], [4.82, 4.108, 18.423], [10.763, 7.549, 23.297], [10.767, 11.363, 21.77], [10.766, 2.298, 23.297], [2.014, 7.23, 21.481], [5.757, 8.032, 19.412], [7.571, 8.766, 18.816], [2.968, 9.583, 15.966], [1.169, 8.983, 16.539], [3.766, 4.744, 23.247], [2.015, 3.448, 22.874], [8.433, 2.742, 14.632], [0.844, 7.454, 15.33], [7.605, 4.928, 14.036], [9.863, 4.543, 14.949], [4.447, 7.777, 15.97], [5.358, 1.474, 17.218], [10.336, 10.389, 15.966], [10.408, 1.997, 15.764], [0.898, 3.976, 17.902], [4.876, 4.723, 14.327], [8.325, 9.699, 16.854], [7.241, 10.787, 15.114], [7.358, 6.232, 14.608], [8.64, 4.105, 14.505], [4.971, 2.469, 14.802], [6.164, 9.95, 15.286], [6.32, 8.963, 16.235], [10.594, 1.304, 19.646], [1.051, 5.156, 17.229], [9.851, 8.105, 17.421]]}, "run_times": ["melt and quench of 2 cells with the learned potential PET-MAD, 64 runs (164 atoms): 2,114 to 5,485 s each on 4 vCPUs (AMD EPYC, Intel Xeon).", "r²SCAN relaxation, 128 runs (164 atoms): 118 to 1,173 s each on 16 vCPUs (AMD EPYC, Intel Xeon).", "HSE06 single point, 4 runs (164 atoms): 602 to 1,145 s each on 16 vCPUs (Intel Xeon)."]}